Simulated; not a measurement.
{"formula": "Na2AcNpCl8", "space_group": "P2/m", "property": "band gap", "method": {"name": "HSE06, without phonons or spin–orbit coupling", "program": "dft", "known_error": "We have no test on such magnets, and in our tests on four magnetic dioxides of actinides HSE06 missed the measured gap by 0.3 eV on average."}, "notes": ["The least direct gap is taken within one spin.", "Spin–orbit coupling, which is left out, splits a partly filled f shell, and may change this gap markedly.", "Coordinates of k are in the reciprocal axes of the conventional cell.", "The remaining notes are on the crystal's structure and ground state.", "A partly filled 5f shell has several states in r²SCAN, and a calculation can end in one that is up to 0.1 eV per atom above the lowest, with another gap and another ranking of the magnetic orders.", "The ground state's moments on neptunium are the spins alone, without the orbital moments that spin–orbit coupling brings. The real moments on neptunium, and their order, may be quite different, or they may vanish.", "r²SCAN puts the filled 5f levels of neptunium too high and the empty ones too low, so the real gap may be much wider than r²SCAN's, as it was by 1.5 to 2 eV in our tests of three dioxides.", "r²SCAN+rVV10 can choose the wrong magnetic order, or give one to a crystal that really has none."], "caution": "The crystal's structure or ground state is in some doubt; see the notes after the results.", "values": {"band_gap_eV": 3.69, "gap_type": "indirect", "valence_top_at": "Γ", "conduction_bottom_at": "zone-boundary point k = (0.5, 0.5, 0.5)", "least_direct_gap_eV": 3.79, "least_direct_gap_at": "zone-boundary point k = (0, 0.5, 0)", "band_gap_with_spin_orbit_eV": null}, "structure": {"cell": {"a": 6.839, "b": 9.617, "c": 4.82, "beta": 89.79}, "sites": [["Na", "2i", 0, 0.2586, 0], ["Ac", "1g", 0.5, 0, 0.5], ["Np", "1h", 0.5, 0.5, 0.5], ["Cl", "2m", 0.2464, 0, 0.0003], ["Cl", "2n", 0.2619, 0.5, 0.0032], ["Cl", "4o", 0.2548, 0.2583, 0.4983]], "relaxed_in": "r²SCAN+rVV10", "starting_structure": "a calculated one from the Alexandria database"}, "ground_state": {"method": "r²SCAN+rVV10", "program": "dft", "energy_above_hull_meV_per_atom": 60, "band_gap_eV": 1.8, "band_gap_with_spin_orbit_eV": 1.67, "magnetic_order": "ferromagnetic", "kind_of_order_is_decided_in_this_method": false}, "notes_on_the_results": {"notes": ["Both edges belong to the majority spin.", "HSE06 with spin–orbit coupling isn't set up here for magnets. The change that the coupling makes in r²SCAN+rVV10 would leave a gap of 3.55 eV, but what it does to this partly filled shell there needn't hold in HSE06.", "The remaining notes are on the crystal's structure and ground state.", "The crystal's relaxation moved far from the starting structure.", "The crystal's structure is within 0.1 Å of space group Pmmm.", "The magnetic order is undecided, since the lowest states are too close to rank with confidence.", "A run with spin–orbit coupling can settle in several states, so it was started both afresh and from the saved density of a run without the coupling. The start from the density gives the values with the coupling, since it ended 138 meV per Np atom below the fresh start, which had a gap of 1.41 eV. These starts can't rule out a still lower state. Each run that read the density was on the DFT code, and its time includes a repeat of the run that saved it."]}, "run_times": {"this_property": ["HSE06 single point with band energies, 2 runs (12 atoms, 24 k-points, bands at 5 k-points, spin-polarised): 3.9 to 11 min each on 32 vCPUs (Intel Xeon).", "PBEsol+U single point, 3 runs (12 atoms, 12 k-points, spin-polarised): 14 to 90 s each on 4 vCPUs (Intel Xeon), summing to 2.1 min.", "PBEsol+U search for the lowest filling of the orbitals (12 atoms, 12 k-points, spin-polarised, light settings): 62 s on 4 vCPUs (Intel Xeon).", "Together these used 8.3 vCPU-hours."]}}